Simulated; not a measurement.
{"formula": "FrNpBr6", "space_group": "R-3m", "property": "relaxed structure and formation energy", "method": {"name": "r²SCAN+U (U = 1 eV on Np)", "program": "dft", "known_error": "On 18 oxides and halides of Np and Pu in our tests, each left out of the fit of its elements' energies, it missed measured formation enthalpies by 0.04 eV per atom on average, but, partly against estimated enthalpies, it put some halides 0.05 to 0.27 too low."}, "notes": ["DFT took every step of the relaxation. No distortion of lower symmetry was looked for, except any that an order of spins or orbitals brings, so the crystal may be unstable against one.", "The values with spin–orbit coupling rest on a further run, with no atom moved and the spins started along c. All the others leave it out.", "The hull is built from a list of measured and predicted phases of these elements, in the same method. Most of those were relaxed by a learned potential and then loosely by DFT, which in a few left the potential's cell as it was.", "The energies of the metals with a U, and of O₂, F₂ and Cl₂, each have a shift that is fitted to measured formation enthalpies.", "In our tests on halides, partly against estimated enthalpies, the method favoured trivalent Np too much, by up to 0.25 eV per atom, which bears on the energy above the hull.", "The formation energy is relative to bcc Fr (a calculated form, as the solid has never been made), Np's fitted energy and solid Br₂.", "Our list of phases has no other structure of this formula, so none was compared.", "Nearly all the compounds of Fr from which the hull is built are copies of like elements' compounds, so a missing competing phase is likelier than usual.", "The moments on neptunium are the spins alone, without the orbital moment, which opposes the spin and is usually as large or larger. The real moments on neptunium, and their order, may be quite different, or they may vanish.", "Francium and neptunium have no stable isotopes, so this crystal is radioactive.", "Its gap is called direct or indirect in the zone of the magnetic cell, which is twice as large as the crystal's primitive cell and folds its bands.", "The formation energy isn't corrected for spin–orbit coupling.", "In our tests on NpO₂ and PuO₂, the gap in r²SCAN+U was 0.9 to 1.4 eV too narrow (against the measured gaps in McCleskey et al., J. Appl. Phys. 113, 013515, 2013).", "r²SCAN+U can choose the wrong magnetic order, or give one to a crystal that really has none."], "caution": "Some of these results are doubtful; see the notes after them.", "structure": {"cell": {"a": 10.684, "c": 9.702}, "sites": [["Fr", "3a", 0, 0, 0], ["Np", "3b", 0, 0, 0.5], ["Br", "18h", 0.1184, 0.8816, 0.6612]], "relaxed_in": "r²SCAN+U (U = 1 eV on Np)", "before_relaxation": {"source": "a guess, made by putting other elements into another crystal's structure, with its cell estimated from like compounds, by learned potentials and a fit to DFT's volumes", "space_group": "R-3m", "cell": {"a": 10.704, "c": 9.657}, "sites": [["Fr", "3a", 0, 0, 0], ["Np", "3b", 0, 0, 0.5], ["Br", "18h", 0.1185, 0.8815, 0.6627]]}}, "values": {"formation_energy_eV_per_atom": -1.495, "energy_above_hull_meV_per_atom": 68, "band_gap_eV": 0.81, "gap_is_direct": false, "least_direct_gap_eV": 0.94, "density_g_per_cm3": 4.88, "volume_Å3_per_atom": 39.96, "magnetic_order": "antiferromagnetic", "kind_of_order_is_decided_in_this_method": true, "net_moment_μB_per_formula_unit": 0.0, "band_gap_with_spin_orbit_eV": 0.86, "dimensions_of_bonding": 3, "is_polar": false, "nearest_neighbours_Å": {"Np–Br": 2.69, "Fr–Br": 3.95}, "neighbours": {"Fr": "12 Br (6 at 3.95 and 6 at 3.98 Å)", "Np": "6 Br at 2.69 Å [NpBr₆ octahedron]", "Br": "1 Np at 2.69 Å and 2 Fr at 3.95 and 3.98 Å"}, "lowest_mixture_of_other_formulas": [{"formula": "Fr2NpBr6", "space_group": "Fm-3m", "share_of_atoms": 0.562, "formation_energy_eV_per_atom": -1.901, "structure_is_by_analogy": true}, {"formula": "NpBr3", "space_group": "P6_3/m", "share_of_atoms": 0.25, "formation_energy_eV_per_atom": -1.975, "structure_is_by_analogy": true}, {"formula": "Br2", "share_of_atoms": 0.188}], "energy_above_that_mixture_meV_per_atom": 68}, "notes_on_the_results": {"notes": ["The relaxed crystal is itself among the listed phases, one built by analogy with a form of CsNpBr₆.", "An order of the f orbitals strains the crystal by up to 0.8% and shifts atoms by up to 0.01 Å, which is averaged out in the structure that is given.", "Occupations of the f shells' natural orbitals, out of 1 for each spin, with U = 1 eV on Np: Np, majority 1.00 × 2, 0.45, 0.43, 0.17, 0.11, 0.09 and minority 0.14, 0.13 × 2, 0.07, 0.06, 0.04, 0.00. These 5f orbitals are found without spin–orbit coupling, which would mix them, so the real states are combinations of them.", "The electrons with a U may settle in several states, and this is the lowest that a search found in this cell. The orbitals with a U have less symmetry than the starting structure, and the atoms were free to follow."]}, "run_times": {"relaxation_and_ground_state": ["r²SCAN+U single point, 18 runs: from 25 s (8 atoms, 45 k-points, light settings) to 3.0 min (8 atoms, 54 k-points, spin-polarised) on 4 vCPUs (Intel Xeon), summing to 25 min.", "r²SCAN+U single point, 4 runs (spin-polarised): from 24 s (16 atoms, 25 k-points, light settings) to 58 s (16 atoms, 24 k-points, light settings) on 16 vCPUs (Intel Xeon), summing to 2.6 min.", "r²SCAN+U search for the lowest filling of the orbitals, 3 runs (spin-polarised, light settings): from 66 s (16 atoms, 6 k-points) to 2.4 min (8 atoms, 3×3×3 k-mesh) on 4 vCPUs (Intel Xeon), summing to 4.7 min.", "r²SCAN+U relaxation, 7 runs (spin-polarised): from 24 s (8 atoms, 64 k-points, 2 steps) to 7.5 min (16 atoms, 72 k-points, 2 steps) on 16 vCPUs, summing to 19 min.", "r²SCAN+U single point with band energies, 4 runs (16 atoms, spin-polarised): from 88 s (24 k-points, bands at 15 k-points) to 3.9 min (72 k-points, bands at 139 k-points) on 16 vCPUs (Intel Xeon), summing to 11 min.", "r²SCAN+U+SOC single point with band energies (16 atoms, 24 k-points, bands at 15 k-points): 9.1 min on 16 vCPUs (Intel Xeon).", "Together these used 13 vCPU-hours."]}}